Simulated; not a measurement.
{"formula": "C4H4ON2S", "space_group": "P-1", "property": "orbital make-up of the electronic states", "method": {"name": "r²SCAN+rVV10, with Löwdin's projections of the states", "program": "our DFT code", "known_error": "In our tests on 61 crystals, our DFT code and VASP agreed within 0.05 eV on a centre and 1 point on a share nine times in ten, but another choice of orbitals often changes a share by 10 to 60% of itself, and typically moves a centre by 0.1 eV, or by 0.3 for an early metal's d and 0.7 for a metal's p."}, "notes": ["Our DFT code projects the states on free atoms' orbitals, made orthogonal by Löwdin's method, and our own script averages over energy, so counts and shares are approximate.", "A shell's centre is the mean energy of the middle 80% of its filled states, over all its element's atoms, and its marks are the means around their 10% and 90% points. Its count includes its share of the bonds, so a formally empty shell has one too.", "Energies are from the valence-band top, and states are counted down to −12 eV. A shell may have gaps between its marks, so its centre is a mean and needn't be a level. Weight in a distant band can pull a mark far out, and the centre too.", "The shares of the highest filled and the lowest empty state are means over any states that are degenerate with them. Those within 0.3 eV can differ, since a flatter band nearby can outweigh that state.", "The rest of the states lies in shells that aren't named, such as most elements' outer s, or in no orbital, as between the atoms.", "The remaining notes are on the crystal's structure and ground state.", "In a crystal of molecules, the gap in r²SCAN+rVV10 was typically 35 to 45% narrower than by G₀W₀ in our tests."], "caution": "Some of these results are doubtful; see the notes after them.", "structure": {"cell": {"a": 4.211, "b": 5.929, "c": 10.444, "alpha": 105.77, "beta": 94.18, "gamma": 92.48}, "sites": [["C", "2i", 0.0635, 0.3559, 0.1992], ["C", "2i", 0.1354, 0.6779, 0.3974], ["C", "2i", 0.2102, 0.4484, 0.3231], ["C", "2i", 0.2173, 0.3011, 0.7947], ["H", "2i", 0.1015, 0.1822, 0.1376], ["H", "2i", 0.1427, 0.0471, 0.6149], ["H", "2i", 0.2631, 0.6014, 0.9494], ["H", "2i", 0.3781, 0.3529, 0.3682], ["O", "2i", 0.2478, 0.781, 0.5121], ["N", "2i", 0.0832, 0.2122, 0.6684], ["N", "2i", 0.1435, 0.5213, 0.8575], ["S", "2i", 0.4551, 0.1468, 0.8708]], "relaxed_in": "r²SCAN+rVV10", "starting_structure": "a measured one from the Crystallography Open Database"}, "values": {"filled_shells": {"C 2p": {"electrons_per_atom": 2.4, "centre_eV": -5.68, "lower_mark_eV": -9.8, "upper_mark_eV": -1.6}, "H 1s": {"electrons_per_atom": 0.6, "centre_eV": -6.91, "lower_mark_eV": -10.3, "upper_mark_eV": -4.3}, "O 2p": {"electrons_per_atom": 4.6, "centre_eV": -3.27, "lower_mark_eV": -6.9, "upper_mark_eV": -1.0}, "N 2p": {"electrons_per_atom": 3.5, "centre_eV": -6.42, "lower_mark_eV": -11.0, "upper_mark_eV": -1.3}, "S 3p": {"electrons_per_atom": 4.4, "centre_eV": -1.24, "lower_mark_eV": -4.9, "upper_mark_eV": -0.1}}, "shares_within_0.3_eV_of_the_valence_band_top_percent": {"S 3p": 64, "C 2p": 17, "N 2p": 12, "O 2p": 4, "the rest": 2}, "shares_within_0.3_eV_of_the_conduction_band_bottom_percent": {"C 2p": 67, "N 2p": 15, "S 3p": 6, "O 2p": 5, "the rest": 7}, "shares_of_the_highest_filled_state_percent": {"S 3p": 54, "C 2p": 23, "N 2p": 15, "O 2p": 6, "the rest": 2}, "shares_of_the_lowest_empty_state_percent": {"C 2p": 66, "N 2p": 18, "S 3p": 6, "O 2p": 2, "the rest": 8}}, "ground_state": {"method": "r²SCAN+rVV10", "program": "our DFT code", "energy_above_hull_meV_per_atom": 139, "magnetic_order": "none"}, "notes_on_the_results": {"notes": ["What a shell has below the lowest energy that is counted, as in the 2s bands of N, O and F, is left out, so its count can be short. That limit may run through a band here, so the marks and centres of H 1s and N 2p may depend on it.", "The remaining notes are on the crystal's structure and ground state.", "Another structure of this formula, a measured one (COD 4506048) in space group P2_1/c, made of separate C₄H₄ON₂S molecules whose atoms are bonded differently, lies 7 meV per atom below the crystal."]}, "run_times": {"this_property": ["Our DFT code, r²SCAN+rVV10 single point with density of states (24 atoms, 90 k-points, 780-point k-mesh for the density of states): 38 s on 16 vCPUs (AMD EPYC)."]}}